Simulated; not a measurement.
{"formula": "Nb3Au", "space_group": "Pm-3n", "property": "relaxed structure and ground state", "method": {"name": "revPBE+D3", "program": "dft", "in_general": "The crystal is relaxed with density functional theory in a plane-wave PAW code, using revPBE+D3, with spin. That is revPBE, a GGA functional, with the D3(BJ) correction for dispersion forces. DFT starts from a learned potential's guess (PET-MAD or PET-OMat) where that lies near the starting structure, and from the starting structure too where the guess goes far. A few collinear magnetic orders are tried wherever a moment survives, and the relaxation keeps the starting symmetry unless such an order lowers it. All this is at 0 K, for perfectly ordered crystals, without zero-point energy, spin–orbit coupling or a Hubbard U."}, "values": {"volume_Å3_per_atom": 16.97, "density_g_per_cm3": 11.63, "formation_energy_eV_per_atom": -0.111, "band_gap_eV": 0.0, "magnetic_order": "none"}, "structure": {"cell": {"a": 5.14}, "sites": [["Nb", "6c", 0.25, 0, 0.5], ["Au", "2a", 0, 0, 0]], "relaxed_in": "revPBE+D3", "starting_structure": "a measured one from the Crystallography Open Database", "before_relaxation": {"space_group": "Pm-3n", "cell": {"a": 5.208}, "sites": [["Nb", "6c", 0.25, 0, 0.5], ["Au", "2a", 0, 0, 0]]}}, "measured": ["Measured at an unlisted temperature: a = 5.208 Å (Flükiger et al., Physics Letters A, 1969; COD 1510254). The relaxed volume is 3.9% smaller."], "notes_on_the_results": {"notes": ["Relaxed Nb₃Au: space group Pm-3n, 8 atoms in the primitive cell, 16.97 Å³ per atom, 11.63 g/cm³", "Neighbours: Nb has 10 Nb (2 at 2.57 and 8 at 3.15 Å) and 4 Au at 2.87 Å. Au has 12 Nb at 2.87 Å [icosahedron].", "Formation energy: −0.111 eV per atom, from bcc Nb (space group Im-3m) and fcc Au (space group Fm-3m).", "Magnetism: no moments. No lower state came from starting with parallel or opposed spins. The first, coarse run had moments, which died in the relaxation.", "Band gap (revPBE+D3): none, so it is a metal. The density of states at the Fermi level, averaged over about 0.1 eV, is 1.55 per eV per atom."]}, "run_times": {"this_calculation": ["revPBE+D3 single point, 11 runs: from 4 s (8 atoms, 54 k-points, spin-polarised) to 29 s (16 atoms, 128 k-points, spin-polarised, light settings) on 4 vCPUs (Intel Xeon), summing to 2.4 min.", "revPBE+D3 relaxation, 2 runs (8 atoms, 256 k-points, spin-polarised, 5 steps): 8 to 16 s each on 4 vCPUs.", "revPBE+D3 single point with band energies (8 atoms, 500 k-points, bands at 78 k-points): 10 s on 4 vCPUs (Intel Xeon).", "s-dftd3, D3 dispersion energies at several volumes (8 atoms): 1 s on 4 vCPUs (AMD EPYC).", "Together these used 12 vCPU-minutes."]}}